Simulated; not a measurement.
{"formula": "Ca10Bi3Sb3", "space_group": "P-62m", "property": "magnetic moments under pressure", "method": {"name": "r²SCAN+rVV10, from cells of slightly less and more volume with the shape and atoms relaxed, at 0 K", "program": "dft", "known_error": "In our tests of r²SCAN on three strongly magnetic metals, the net moment's fall with pressure was within 12% of the measured one in two of them, but three times too small in YFe₂, and in 29 crystals whose d ln m/d ln V was 1 or more, another meta-GGA found no magnetic order in half, and typically differed by a factor of two in the rest."}, "notes": ["The values leave out spin–orbit coupling."], "caution": "The crystal's structure or ground state is in some doubt; see the notes after the results.", "structure": {"cell": {"a": 9.084, "c": 6.997}, "sites": [["Ca", "3f", 0.2505, 0, 0], ["Ca", "3g", 0.7488, 0, 0.5], ["Ca", "4h", "1/3", "2/3", 0.2528], ["Bi", "3f", 0.6104, 0, 0], ["Sb", "3g", 0.3887, 0, 0.5]], "relaxed_in": "r²SCAN+rVV10", "starting_structure": "a calculated one from the Alexandria database"}, "values": {"log_moment_slope_with_log_volume": -0.22, "hydrostatic_bulk_modulus_GPa": 36.9}, "ground_state": {"method": "r²SCAN+rVV10", "program": "dft", "energy_above_hull_meV_per_atom": 12, "magnetic_order": "ferromagnetic", "kind_of_order_is_decided_in_this_method": false}, "notes_on_the_results": {"notes": ["With 2% less and more volume (steps of 0.02 in ln V), and the shape and atoms relaxed, in the same magnetic order, the pressure changes by +0.77 and −0.70 GPa, which is a bulk modulus of 36.9 GPa. Each 1% of volume changes a by 0.22% and c by 0.55%.", "The integral of the spin density's size, which is 0.12 μB per atom, changes by +0.45% when squeezed and by −0.42% when stretched, so d ln m/d ln V is −0.22. The net moment changes by +0.012 and −0.012 μB per formula unit.", "The remaining notes are on the crystal's structure and ground state.", "The magnetic order is undecided, since a rougher run with opposed spins, which are slight within the atomic spheres, ended near or below parallel spins and wasn't followed up. DFT often gives a metal weak moments that the real one lacks, so this one's may not be real.", "The ground state's bands, in r²SCAN+rVV10, touch or overlap only slightly, and that functional can close a real gap."]}, "run_times": {"this_property": ["r²SCAN+rVV10 relaxation in a fixed cell, 5 runs (16 atoms, 252 k-points, spin-polarised): from 27 s (1 step) to 2.4 min (4 steps) on 16 vCPUs, summing to 7.7 min."]}}